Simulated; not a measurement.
{"formula": "CsSmSiS4", "space_group": "P2_12_12_1", "property": "point defect", "of": {"defect": "Si vacancy"}, "method": {"name": "HSE06 supercell at one k-point, with the atoms held where r²SCAN+rVV10 left them after a search in PBEsol, and corrected for its size", "program": "VASP 6.6.1, with our DFT code for the band gap and the permittivities, and pydefect 0.10.1 for the correction"}, "notes": ["Charges from +2 to −4 were calculated, in a supercell of 112 atoms whose images lie 13.4 Å apart. There, at one mean-value k-point, away from Γ, VASP relaxed 54 defect structures with PBEsol, and then, with r²SCAN+rVV10, the best at each charge that the defect held. A relaxation stops, often at its first step in the second functional, once it is predicted to gain under 4 meV more in the first or 8 meV in the second, and that gain is counted. One that runs out of steps may have up to 50 meV left. The size correction (after Kumagai and Oba) uses a static permittivity of 6.3 to 11.0 by axis.", "At a charge of −2 or above, the vacancy's holes can bond the anions around it in many ways. So further starting structures brought those anions together, or moved one towards the empty site. The most promising new structures, if any, were also relaxed in r²SCAN+rVV10, and count where it finds them clearly lower. A still lower one isn't ruled out.", "The remaining notes are on the crystal's structure and ground state.", "Sm is calculated as trivalent, with its 4f electrons held in the core, so their moment and levels are left out. Its PAW file is pslibrary's, regenerated with an added f projector that was set by agreement with VASP.", "Sm's empty 4f level may really lie below the conduction band, and narrow the gap.", "The gap in r²SCAN+rVV10 is usually too narrow, unless a real 4f level lies inside it."], "caution": "Some of these results are doubtful; see the notes after them.", "values": {"host_band_gap_eV": 3.82, "stable_charges": [2, 0, -2, -4], "transition_levels": [{"charges": "+2/0", "above_valence_band_eV": 1.24, "below_conduction_band_eV": 2.58}, {"charges": "0/-2", "above_valence_band_eV": 2.33, "below_conduction_band_eV": 1.49}, {"charges": "-2/-4", "above_valence_band_eV": 3.38, "below_conduction_band_eV": 0.44}]}, "structure": {"cell": {"a": 6.378, "b": 6.708, "c": 17.629}, "sites": [["Cs", "4a", -0.0032, 0.0098, 0.0325], ["Sm", "4a", 0.2069, 0.5164, 0.728], ["Si", "4a", 0.2109, 0.0182, 0.3353], ["S", "4a", 0.0517, 0.5147, 0.0933], ["S", "4a", 0.0698, 0.7489, 0.8564], ["S", "4a", 0.1061, 0.246, 0.8482], ["S", "4a", 0.1181, 0.0651, 0.221]], "relaxed_in": "r²SCAN+rVV10", "starting_structure": "a measured one from the Crystallography Open Database"}, "ground_state": {"method": "r²SCAN+rVV10", "program": "our DFT code", "energy_above_hull_meV_per_atom": 0, "magnetic_order_without_4f_moments": "none"}, "notes_on_the_results": {"notes": ["VASP then ran HSE06 on seven of the defect's structures and on the perfect cell, with the atoms held. Those are the states that were stable in r²SCAN or might become so, and the hybrid hasn't tested any other charge. The valence-band top is the perfect cell's highest level, moved by r²SCAN's step from its k-point to the true top, and the gap of 3.8 eV is HSE06's by our DFT code. The 4f electrons of Sm are held in the core, so any band edge, level or trapping that they would bring is left out.", "As the Fermi level rises through the gap, the defect's charge goes from +2 to 0, then −2, then −4. (+2/0) lies 1.24 eV above the valence-band top and 2.58 eV below the conduction-band bottom. It takes more than one electron at once (negative U), and there the charge +1 lies 0.29 eV higher. (0/−2) lies 2.33 eV above the valence-band top and 1.49 eV below the conduction-band bottom. It takes more than one electron at once (negative U), and there the charge −1 lies 0.37 eV higher. (−2/−4) lies 3.38 eV above the valence-band top and 0.44 eV below the conduction-band bottom. It takes more than one electron at once (negative U), and there the charge −3 lies 0.40 eV higher.", "Counting from the valence-band top, the study from r²SCAN+rVV10's energies, in the same gap, has (+2/0) at 1.16 eV; (0/−2) at 2.24 eV; (−2/−4) at 3.30 eV.", "At a charge of −4, its 4 nearest S (at first 2.10 to 2.13 Å away) move by up to 0.5 Å outwards and 0.1 Å inwards. At a charge of −2, its 4 nearest S (at first 2.10 to 2.13 Å away) move by up to 0.4 Å outwards and 0.4 Å inwards, and two S have formed a bond of 2.08 Å. At a charge of 0, one S atom nearby moves 1.0 Å, and then has 1 S at 2.10 Å, while 3 other S atoms move 0.5 to 0.8 Å, and 4 atoms have between them formed 2 S–S bonds of 2.09 Å. At a charge of +2, one S atom nearby moves 1.8 Å, into the empty site, and then has 3 S at 2.03 to 2.07 Å.", "At a charge of +2 it has in effect become S on Si's site beside a vacancy of S. No barrier to that change was calculated, so a plain vacancy may persist, with other levels. Only the nearest neighbours are listed, so longer bonds may be left out.", "HSE06 often makes so wide a gap too narrow, by a few tenths of an eV or, in the widest, by over 2 eV, so levels may lie further from one edge or both than is given, and one just inside the true gap may be missed."], "on_the_method": {"known_error": "This sort of defect wasn't checked systematically, but donors' levels deeper than 0.1 eV were 0.3 eV from measured ones on average, and anion vacancies' 0.5 eV."}}, "run_times": {"this_property": ["Our DFT code, r²SCAN single point, 2 runs (28 atoms): 24 s (12 k-points) and 89 s (60 k-points) on 4 vCPUs (Intel Xeon).", "Our DFT code, r²SCAN single point with band energies, 3 runs (28 atoms): from 26 s (12 k-points, bands at 13 k-points) to 70 s (36 k-points, bands at 4 k-points) on 4 vCPUs, summing to 2.3 min.", "Our DFT code, HSE06 single point with band energies (28 atoms, 8 k-points, bands at 2 k-points): 3.4 min on 32 vCPUs (Intel Xeon).", "Our DFT code, r²SCAN DFPT Γ-point phonons, permittivity and Born charges with their ground state (28 atoms, 12 k-points, 72-point k-mesh for the field's response in a reduced basis): 9.1 min on 16 vCPUs (AMD EPYC).", "pydefect, finite-size charge corrections, 52 runs: 2 to 3 s each on 4 vCPUs (AMD EPYC), summing to 2.2 min.", "Its runs, timed or not, include those on the perfect crystal, and the semilocal search for the defect's structures."]}}